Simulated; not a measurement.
{"formula": "Sc7Sn", "space_group": "Fm-3m", "property": "magnetic ordering temperature, exchange couplings and magnons", "method": {"name": "r²SCAN linear response, with a classical Monte Carlo", "program": "The DFT code and UppASD 6.0.2"}, "notes": ["The spins are turned slightly, with all the electrons free to relax, and the energy is mapped on E = −Σ J e·e over pairs of unit vectors, so a positive J favours parallel spins.", "The response is on a k-mesh of 256 points, with 172 empty bands and a smearing of 0.1 eV.", "The Curie–Weiss temperature is much rougher than an ordering temperature, and can have the wrong sign where couplings compete.", "A coupling's neighbours are the number of such pairs that an atom of its first site has, on average.", "An element's sites are numbered as they come in the structure.", "The values leave out spin–orbit coupling.", "The remaining notes are on the crystal's structure and ground state.", "r²SCAN can give a metal moments that are too large, or that the real one lacks, and can choose the wrong order."], "caution": "Some of these results are doubtful; see the notes after them.", "structure": {"cell": {"a": 9.171}, "sites": [["Sc", "4a", 0, 0, 0], ["Sc", "24d", 0, 0.25, 0.25], ["Sn", "4b", 0.5, 0.5, 0.5]], "relaxed_in": "r²SCAN", "starting_structure": "a calculated one from the Alexandria database"}, "values": {"neel_temperature_K": 225, "mean_field_temperature_K": 295, "curie_weiss_temperature_K": 49, "model_keeps_the_order": true, "magnon_bandwidth_meV": 172, "fastest_magnon_speed_km_per_s": 30, "mean_spins_with_what_they_induce_μB": {"Sc2": 1.52}, "chief_couplings": [{"pair": "Sc2–Sc2", "distance_Å": 4.59, "neighbours": 4, "spins": "parallel", "J_meV": 12.3}, {"pair": "Sc2–Sc2", "distance_Å": 4.59, "neighbours": 2, "spins": "opposed", "J_meV": -7.0}, {"pair": "Sc2–Sc2", "distance_Å": 6.48, "neighbours": 2, "spins": "parallel", "J_meV": 3.2}, {"pair": "Sc2–Sc2", "distance_Å": 6.48, "neighbours": 2, "spins": "parallel", "J_meV": -2.6}, {"pair": "Sc2–Sc2", "distance_Å": 6.48, "neighbours": 8, "spins": "opposed", "J_meV": -1.3}, {"pair": "Sc2–Sc2", "distance_Å": 7.94, "neighbours": 8, "spins": "opposed", "J_meV": -0.5}, {"pair": "Sc2–Sc2", "distance_Å": 9.17, "neighbours": 4, "spins": "parallel", "J_meV": -1.8}, {"pair": "Sc2–Sc2", "distance_Å": 9.17, "neighbours": 2, "spins": "parallel", "J_meV": -0.1}, {"pair": "Sc2–Sc2", "distance_Å": 10.25, "neighbours": 8, "spins": "opposed", "J_meV": -0.5}, {"pair": "Sc2–Sc2", "distance_Å": 10.25, "neighbours": 8, "spins": "parallel", "J_meV": 0.2}, {"pair": "Sc2–Sc2", "distance_Å": 10.25, "neighbours": 8, "spins": "parallel", "J_meV": -0.1}]}, "ground_state": {"method": "r²SCAN", "program": "dft", "energy_above_hull_meV_per_atom": 96, "magnetic_order": "antiferromagnetic", "kind_of_order_is_decided_in_this_method": false}, "notes_on_the_results": {"notes": ["With all its spins parallel, the crystal lies 3.4 meV per spin above this order in r²SCAN, which is far less than in the model. So its spins don't follow the model, and none of these values can be relied on.", "In this calculation it is a metal.", "All of one atom's couplings add up to: Sc2 +76.3 meV. In such a sum each counts as positive where it favours this order. The model fades them out between 7 and 14 Å, and each sum is of the faded ones, though the chief couplings are given whole. In the model, parallel spins lie 32 meV per spin above this order, with the structure held.", "In the model this order is stable against every small turn, so no spiral, canting or other order lies lower.", "The magnons are from linear spin-wave theory without anisotropy. The higher magnons would be broadened by the electrons' spin flips.", "The remaining notes are on the crystal's structure and ground state.", "The magnetic order is undecided, since the lowest states are too close to rank with confidence."]}, "run_times": {"this_property": ["r²SCAN single point (16 atoms, 36 k-points, spin-polarised, light settings): 12 s on 4 vCPUs (AMD EPYC).", "r²SCAN single point with exchange couplings (16 atoms, 256 k-points, spin-polarised): 33 min on 16 vCPUs (AMD EPYC).", "UppASD, classical Heisenberg Monte Carlo temperature scan with the model's ground state and spin waves (4 spins and 244 couplings per cell, supercells of some thousands of spins): 31 s on 16 vCPUs (AMD EPYC).", "Together these used 9.1 vCPU-hours."]}}